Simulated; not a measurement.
{"formula": "NaBa3Sm3Si6O20", "space_group": "Ama2", "property": "band gap", "method": {"name": "HSE06, without phonons or spin–orbit coupling", "program": "our DFT code"}, "notes": ["HSE06's band edges were sought on its k-mesh, at points where the ground state's bands lie at or near their edges, and where its own levels pointed to a narrower gap. So a place that symmetry doesn't fix is usually taken from those bands, and is only rough.", "Real 4f levels can lie within the gap, and absorb light below it.", "Coordinates of k are in the reciprocal axes of the conventional cell.", "The remaining notes are on the crystal's structure and ground state.", "Sm is calculated as trivalent, with its 4f electrons held in the core, so their moment and levels are left out. Its PAW file is pslibrary's, regenerated with an added f projector that was set by agreement with VASP.", "Sm's empty 4f level may really lie below the conduction band, and narrow the gap."], "structure": {"cell": {"a": 14.8, "b": 24.03, "c": 5.562}, "sites": [["Na", "4b", 0.25, 0.1117, -0.0003], ["Ba", "4b", 0.25, 0.4175, 0.0736], ["Ba", "8c", 0.1135, 0.2565, 0.0738], ["Sm", "4a", 0, 0, 0.6516], ["Sm", "8c", 0.0313, 0.3895, 0.6474], ["Si", "4b", 0.25, 0.1888, 0.5505], ["Si", "4b", 0.25, 0.319, 0.6058], ["Si", "8c", 0.0573, 0.1513, 0.608], ["Si", "8c", 0.1404, 0.4994, 0.5842], ["O", "4b", 0.25, 0.0144, 0.0871], ["O", "4b", 0.25, 0.1894, 0.2657], ["O", "4b", 0.25, 0.2507, 0.6795], ["O", "4b", 0.25, 0.3226, 0.3175], ["O", "8c", 0.0022, 0.1729, 0.8411], ["O", "8c", 0.0324, 0.1894, 0.3762], ["O", "8c", 0.0328, 0.0892, 0.5209], ["O", "8c", 0.0852, 0.0535, -0.0033], ["O", "8c", 0.1093, 0.4735, 0.8402], ["O", "8c", 0.1183, 0.4511, 0.3845], ["O", "8c", 0.1624, 0.344, 0.7451], ["O", "8c", 0.1653, 0.1568, 0.6798]], "relaxed_in": "r²SCAN", "starting_structure": "a calculated one from the Materials Project"}, "values": {"band_gap_eV": 6.36, "gap_type": "indirect", "valence_top_at": "near k = (0, 0, 0.44)", "conduction_bottom_at": "Γ", "least_direct_gap_eV": 6.46, "least_direct_gap_at": "Γ"}, "ground_state": {"method": "r²SCAN", "program": "our DFT code", "energy_above_hull_meV_per_atom": 0, "band_gap_eV": 5.3, "magnetic_order_without_4f_moments": "none"}, "notes_on_the_results": {"on_the_method": {"known_error": "In our tests on 19 crystals other than halides to which it gave over 6 eV, HSE06 missed the measured gap, mostly an edge of absorption, by 0.65 eV on average, and was usually too narrow."}}, "run_times": {"this_property": ["Our DFT code, HSE06 single point with band energies (66 atoms, 6 k-points, bands at 5 k-points): 8.6 min on 32 vCPUs (AMD EPYC)."]}}